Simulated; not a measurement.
{"formula": "Ca3Y5", "space_group": "P4/mmm", "property": "electric field gradients and quadrupole couplings", "method": {"name": "r²SCAN", "program": "dft", "known_error": "In our tests on 74 crystals, none a known magnet or with a U, 83 quadrupole couplings lay typically 10% from the measured ones, but small ones can be far off, and in four salts with nearly degenerate d orbitals Fe's Mössbauer splittings were mostly 1.6 to 3 times too large."}, "notes": ["The gradients are for atoms at rest. Vzz is the tensor's principal value of largest size. A coupling is the size of eQVzz/h, for the isotope's tabulated quadrupole moment Q (Stone, IAEA, INDC(NDS)-0833, 2021). A site's number counts its element's sites in the structure's order.", "The gradients are those of the magnetic state, whose order, uneven filling of the orbitals or slight distortion can give a site a gradient or an asymmetry that the structure's symmetry forbids. Where it makes a site's atoms differ, the largest is given. An NQR line leaves out the hyperfine field of that order, which would split it.", "The remaining notes are on the crystal's structure and ground state.", "r²SCAN can give a metal moments that are too large, or that the real one lacks, and can choose the wrong order."], "caution": "Some of these results are doubtful; see the notes after them.", "structure": {"cell": {"a": 3.726, "c": 21.231}, "sites": [["Ca", "1a", 0, 0, 0], ["Ca", "2h", 0.5, 0.5, 0.1431], ["Y", "1b", 0, 0, 0.5], ["Y", "2g", 0, 0, 0.2773], ["Y", "2h", 0.5, 0.5, 0.388]], "relaxed_in": "r²SCAN", "starting_structure": "a calculated one from the Alexandria database"}, "values": {"sites": {"Ca1": {"Vzz_1e21_V_per_m2": -0.25, "asymmetry": 0.0, "Vzz_axis": "along c", "isotope": "43Ca", "quadrupole_coupling_size_MHz": 0.243, "highest_NQR_line_MHz": 0.052}, "Ca2": {"Vzz_1e21_V_per_m2": -0.91, "asymmetry": 0.0, "Vzz_axis": "along c", "isotope": "43Ca", "quadrupole_coupling_size_MHz": 0.898, "highest_NQR_line_MHz": 0.193}, "Y1": {"Vzz_1e21_V_per_m2": 2.15, "asymmetry": 0.0}, "Y2": {"Vzz_1e21_V_per_m2": 0.48, "asymmetry": 0.0}, "Y3": {"Vzz_1e21_V_per_m2": 3.52, "asymmetry": 0.0}}}, "ground_state": {"method": "r²SCAN", "program": "dft", "energy_above_hull_meV_per_atom": 44, "magnetic_order": "antiferromagnetic"}, "notes_on_the_results": {"notes": ["At Y1, Y2 and Y3, a coarser mesh of k-points may change the gradient by up to a quarter, or by 0.04 × 10²¹ V/m² where it is small."]}, "run_times": {"this_property": ["r²SCAN single point with electric field gradients, 3 runs (8 atoms, spin-polarised): from 2.3 min (676 k-points) to 12 min (1,452 k-points) on 16 vCPUs (AMD EPYC), summing to 20 min."]}}